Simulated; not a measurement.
{"formula": "LaNiB3O7", "space_group": "Cmme", "property": "phonon spectrum", "method": {"name": "harmonic phonons by finite displacements in r²SCAN+U", "program": "The DFT code for the forces and phonopy 4.13 for the interpolation, with our own scripts for the force constants and sums", "known_error": "In our tests of r²SCAN on magnetic insulators, mostly with a U, the highest optical frequency at Γ, without any longitudinal shift, was typically 1% from the measured one and at worst 35% (17 crystals), and the entropy, which lacks the spins' part, up to 22% too low (4)."}, "notes": ["The force constants are from frozen waves at 6 distinct wavevectors, on a superlattice that is at least 9 Å across.", "The LO–TO splitting is from Born charges and ε∞ found by perturbation theory with PBEsol+U, on the crystal as relaxed in PBEsol+U, with a U of 6.2 eV on Ni, so the longitudinal modes and the highest frequency are less sure than the rest.", "The optical frequencies at Γ are without the shift of the longitudinal modes.", "On a superlattice under 10 Å across the displacements may be off by 5% or more, since it has few of the long waves on which they rest.", "The sums over the modes are given whether or not the crystal survives to each temperature, and leave out anharmonicity, thermal expansion and the spins' part.", "An instability between the calculated wavevectors could be missed, as could a weak one to a uniform strain.", "The Debye temperature is that of a Debye spectrum with the same mean frequency, and can lie far from the usual one, which rests on the sound waves.", "The dispersion's lines are in the reciprocal axes of the conventional cell, and run from Γ up to the wave that doubles the primitive cell. A point with * is interpolated, which is least sure for the lowest branches, and can make a real mode imaginary. At ζ = 0 the longitudinal modes have their shift for that direction. On a superlattice under 10 Å across, a low mode with * can be off by half or more, as one was in our test of HfVGe.", "Wavevectors q are in the reciprocal axes of the conventional cell. After ≡ comes the shortest equivalent one.", "The remaining notes are on the crystal's structure and ground state.", "In our tests on oxides of divalent Mn or Ni, the gap in r²SCAN with a U was mostly too narrow, by up to 1.8 eV.", "r²SCAN+U can choose the wrong magnetic order, or give one to a crystal that really has none."], "values": {"has_imaginary_modes": false, "highest_frequency_cm-1": 1343, "optical_frequencies_at_gamma_cm-1": [84, 105, 129, 145, 169, 175, 200, 206, 219, 230, 240, 245, 292, 300, 305, 306, 315, 326, 331, 334, 348, 369, 377, 385, 414, 423, 431, 446, 478, 488, 517, 536, 539, 556, 562, 567, 605, 613, 634, 636, 645, 667, 701, 714, 733, 740, 753, 771, 780, 786, 793, 799, 807, 823, 829, 856, 922, 938, 954, 968, 976, 996, 1004, 1035, 1084, 1091, 1094, 1128, 1170], "highest_longitudinal_frequency_at_gamma_cm-1": 1329, "frequencies_at_zone_boundary_cm-1": {"q = (1, 0, 0) ≡ (0, 1, 0)": [75, 94, 108, 116, 116, 133, 156, 187, 190, 191, 198, 227, 231, 261, 264, 267, 287, 312, 320, 324, 344, 347, 358, 367, 371, 377, 390, 392, 456, 456, 483, 484, 484, 485, 493, 499, 501, 593, 598, 602, 623, 625, 627, 629, 643, 687, 694, 734, 746, 753, 777, 778, 784, 785, 789, 797, 877, 926, 929, 951, 957, 971, 976, 986, 991, 1000, 1053, 1059, 1080, 1127, 1129, 1143], "q = (0, 0, 1/2)": [78, 102, 109, 112, 133, 141, 166, 171, 173, 189, 209, 212, 215, 226, 229, 276, 277, 300, 302, 306, 320, 326, 361, 377, 386, 389, 390, 391, 434, 442, 468, 469, 474, 520, 541, 545, 556, 562, 565, 604, 608, 624, 649, 654, 669, 694, 697, 733, 739, 751, 773, 779, 785, 796, 798, 808, 820, 829, 852, 915, 946, 955, 972, 977, 980, 990, 1015, 1041, 1117, 1156, 1161, 1343], "q = (1, 0, 1/2) ≡ (0, 1, 1/2)": [84, 108, 118, 129, 132, 151, 166, 185, 190, 206, 223, 242, 243, 247, 267, 280, 283, 300, 310, 310, 334, 336, 338, 349, 351, 361, 395, 434, 439, 465, 469, 474, 491, 499, 510, 513, 535, 574, 599, 603, 616, 628, 631, 637, 647, 692, 693, 713, 720, 744, 751, 779, 784, 785, 786, 788, 884, 903, 910, 935, 960, 963, 970, 971, 975, 982, 983, 1019, 1106, 1206, 1211, 1221], "q = (1/2, 1/2, 0)": [87, 87, 100, 100, 142, 142, 160, 160, 176, 176, 199, 199, 257, 257, 267, 267, 306, 306, 321, 321, 328, 328, 355, 355, 384, 384, 396, 396, 423, 423, 477, 477, 490, 490, 506, 506, 568, 568, 596, 596, 611, 611, 640, 640, 699, 699, 702, 702, 768, 768, 779, 779, 790, 790, 793, 793, 865, 865, 923, 923, 950, 950, 985, 985, 1023, 1023, 1056, 1056, 1092, 1092, 1145, 1145], "q = (1/2, 1/2, 1/2)": [109, 109, 113, 113, 145, 145, 165, 165, 214, 214, 219, 219, 246, 246, 251, 251, 276, 276, 300, 300, 331, 331, 350, 350, 389, 389, 410, 410, 422, 422, 469, 469, 501, 501, 518, 518, 566, 566, 592, 592, 610, 610, 653, 653, 684, 684, 692, 692, 762, 762, 771, 771, 787, 787, 791, 791, 867, 867, 880, 880, 957, 957, 971, 971, 988, 988, 1020, 1020, 1132, 1132, 1246, 1246]}, "dispersion_cm-1": {"(ζ, 0, 0)": {"ζ = 0": [0, 0, 0, 95, 105, 129, 160, 169, 175, 200, 206, 219, 240, 245, 281, 292, 300, 305, 306, 315, 326, 331, 334, 348, 369, 377, 385, 414, 423, 431, 446, 478, 488, 517, 537, 539, 556, 562, 567, 605, 613, 634, 645, 648, 667, 701, 714, 733, 740, 771, 780, 786, 793, 799, 807, 823, 829, 856, 903, 922, 938, 954, 976, 996, 1004, 1008, 1035, 1084, 1091, 1094, 1128, 1170], "ζ = 1/2*": [77, 83, 95, 124, 125, 147, 156, 164, 176, 177, 179, 227, 241, 259, 282, 287, 293, 300, 315, 324, 326, 345, 346, 347, 374, 376, 394, 411, 427, 445, 450, 468, 472, 495, 517, 518, 570, 585, 585, 597, 608, 636, 643, 644, 648, 680, 708, 735, 749, 774, 781, 788, 791, 791, 795, 809, 853, 874, 921, 922, 941, 953, 970, 996, 1021, 1031, 1037, 1069, 1083, 1111, 1127, 1154], "ζ = 1": [75, 94, 108, 116, 116, 133, 156, 187, 190, 191, 198, 227, 231, 261, 264, 267, 287, 312, 320, 324, 344, 347, 358, 367, 371, 377, 390, 392, 456, 456, 483, 484, 484, 485, 493, 499, 501, 593, 598, 602, 623, 625, 627, 629, 643, 687, 694, 734, 746, 753, 777, 778, 784, 785, 789, 797, 877, 926, 929, 951, 957, 971, 976, 986, 991, 1000, 1053, 1059, 1080, 1127, 1129, 1143]}, "(0, ζ, 0)": {"ζ = 0": [0, 0, 0, 84, 105, 129, 145, 175, 200, 206, 206, 221, 230, 240, 245, 300, 302, 305, 306, 315, 326, 331, 334, 348, 369, 382, 385, 414, 423, 431, 446, 478, 488, 518, 536, 539, 556, 562, 567, 605, 613, 636, 639, 645, 667, 714, 733, 740, 741, 753, 771, 782, 786, 793, 799, 807, 823, 856, 922, 938, 954, 968, 976, 979, 996, 1004, 1050, 1084, 1094, 1098, 1128, 1170], "ζ = 1/2*": [63, 66, 87, 107, 117, 133, 135, 174, 199, 204, 214, 215, 236, 243, 248, 280, 291, 310, 320, 323, 327, 342, 347, 350, 370, 377, 378, 391, 440, 457, 471, 481, 499, 512, 520, 523, 529, 534, 579, 598, 622, 622, 632, 671, 676, 677, 717, 746, 752, 757, 761, 763, 773, 788, 797, 799, 867, 890, 924, 952, 956, 970, 976, 983, 993, 995, 1054, 1076, 1089, 1099, 1137, 1157], "ζ = 1": [75, 94, 108, 116, 116, 133, 156, 187, 190, 191, 198, 227, 231, 261, 264, 267, 287, 312, 320, 324, 344, 347, 358, 367, 371, 377, 390, 392, 456, 456, 483, 484, 484, 485, 493, 499, 501, 593, 598, 602, 623, 625, 627, 629, 643, 687, 694, 734, 746, 753, 777, 778, 784, 785, 789, 797, 877, 926, 929, 951, 957, 971, 976, 986, 991, 1000, 1053, 1059, 1080, 1127, 1129, 1143]}, "(0, 0, ζ)": {"ζ = 0": [0, 0, 0, 84, 105, 145, 148, 169, 178, 200, 206, 219, 230, 240, 245, 292, 300, 305, 306, 315, 331, 334, 348, 369, 377, 385, 392, 414, 431, 433, 446, 478, 488, 517, 536, 539, 556, 562, 567, 605, 613, 634, 636, 645, 667, 701, 714, 733, 740, 753, 771, 780, 786, 793, 799, 807, 823, 829, 856, 925, 939, 954, 968, 976, 996, 1004, 1035, 1084, 1091, 1094, 1128, 1329], "ζ = 1/4*": [65, 78, 99, 104, 126, 139, 162, 169, 170, 188, 200, 219, 222, 223, 234, 264, 300, 303, 306, 312, 319, 355, 361, 369, 373, 381, 389, 414, 432, 432, 453, 476, 480, 522, 541, 545, 549, 564, 566, 604, 610, 629, 646, 647, 668, 693, 709, 733, 739, 752, 775, 776, 785, 794, 798, 808, 821, 829, 854, 923, 937, 953, 972, 977, 988, 998, 1024, 1061, 1104, 1129, 1146, 1336], "ζ = 1/2": [78, 102, 109, 112, 133, 141, 166, 171, 173, 189, 209, 212, 215, 226, 229, 276, 277, 300, 302, 306, 320, 326, 361, 377, 386, 389, 390, 391, 434, 442, 468, 469, 474, 520, 541, 545, 556, 562, 565, 604, 608, 624, 649, 654, 669, 694, 697, 733, 739, 751, 773, 779, 785, 796, 798, 808, 820, 829, 852, 915, 946, 955, 972, 977, 980, 990, 1015, 1041, 1117, 1156, 1161, 1343]}}, "density_of_states": {"bin_width_cm-1": 100, "percent_of_modes": [2, 11, 11, 13, 9, 8, 10, 13, 4, 10, 4, 4, 1, 0]}, "mean_frequency_cm-1": 566, "mean_frequency_by_element_cm-1": {"La": 130, "Ni": 246, "B": 827, "O": 562}, "debye_temperature_of_the_mean_frequency_K": 1085, "widest_gap_cm-1": 0, "zero_point_energy_meV_per_atom": 105.2, "vibrational_free_energy_meV_per_atom": {"50 K": 105, "100 K": 104, "200 K": 100, "298 K": 90, "600 K": 32, "1000 K": -94}, "vibrational_entropy_J_per_K_mol_atoms": {"50 K": 0.5, "100 K": 2.3, "200 K": 7.1, "298 K": 11.9, "600 K": 24.4, "1000 K": 35.8}, "isochoric_heat_capacity_J_per_K_mol_atoms": {"50 K": 1.3, "100 K": 4.3, "200 K": 10.0, "298 K": 14.4, "600 K": 20.9, "1000 K": 23.3}, "isochoric_specific_heat_at_298_K_J_per_g_K": 0.504, "mean_on_site_force_constant_N_per_m": {"La": 175, "Ni": 249, "B": 481, "O": 354}, "rms_displacement_along_one_axis_at_298_K_Å": {"La": 0.065, "Ni": 0.058, "B": 0.059, "O": 0.063}, "rms_displacement_along_one_axis_at_0_K_Å": {"La": 0.032, "Ni": 0.037, "B": 0.048, "O": 0.049}, "rms_displacement_by_axis_at_298_K_Å": {"La": {"a": 0.061, "b": 0.066, "c": 0.069}, "Ni": {"a": 0.066, "b": 0.054, "c": 0.054}, "B": {"a": 0.06, "b": 0.058, "c": 0.058}, "O": {"a": 0.068, "b": 0.061, "c": 0.06}}}, "structure": {"cell": {"a": 8.032, "b": 11.842, "c": 4.605}, "sites": [["La", "4e", 0.25, 0.25, 0], ["Ni", "4c", 0, 0, 0], ["B", "4b", 0.25, 0, 0.5], ["B", "8m", 0, 0.135, 0.4598], ["O", "4g", 0, 0.25, 0.3258], ["O", "8m", 0, 0.1398, 0.7636], ["O", "16o", 0.1475, 0.0758, 0.3177]], "relaxed_in": "r²SCAN+U (U = 2.4 eV on Ni)", "starting_structure": "a calculated one from the Open Quantum Materials Database"}, "ground_state": {"method": "r²SCAN+U", "program": "dft", "energy_above_hull_meV_per_atom": 0, "magnetic_order": "antiferromagnetic"}, "notes_on_the_results": {"notes": ["The zone's boundary is listed only where a wave doubles the cell. The softest mode there has 100% of its kinetic energy on La. La moves furthest.", "The spectrum has no gap wider than 6 cm⁻¹.", "The forces are those of its calculated antiferromagnetic order at 0 K."]}, "run_times": {"this_property": ["r²SCAN+U single point, 99 runs (spin-polarised): from 14 s (24 atoms, 64 k-points) to 49 s (48 atoms, 32 k-points) on 16 vCPUs (AMD EPYC), summing to 55 min.", "PBEsol+U single point (24 atoms, 54 k-points, spin-polarised): 19 s on 4 vCPUs (AMD EPYC).", "PBEsol+U single point (24 atoms, 192 k-points, spin-polarised): 15 s on 16 vCPUs (AMD EPYC).", "PBEsol+U relaxation (24 atoms, 54 k-points, spin-polarised, 7 steps): 14 s on 16 vCPUs (AMD EPYC).", "PBEsol+U single point with band energies, 3 runs (24 atoms, 192 k-points, spin-polarised): from 18 s (bands at 32 k-points) to 27 s (bands at 98 k-points) on 16 vCPUs (AMD EPYC), summing to 64 s.", "PBEsol+U DFPT permittivity and Born charges with their ground state (24 atoms, 54 k-points, further k-points of its own for the field's response, spin-polarised): 40 s on 16 vCPUs (AMD EPYC).", "phonopy, phonon spectrum and thermal properties from given force constants (24 atoms): 5 s on 4 vCPUs (AMD EPYC).", "phonopy, phonon density of states from given force constants (24 atoms): 3 s on 4 vCPUs (AMD EPYC).", "phonopy, phonon dispersion from given force constants (24 atoms): 2 s on 4 vCPUs (AMD EPYC).", "Together these used 15 vCPU-hours."]}}